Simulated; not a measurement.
{"formula": "Sr2Pd2As", "space_group": "C2/m", "property": "Bader charges", "method": {"name": "r²SCAN+rVV10, with Bader's analysis of the density", "program": "our DFT code", "known_error": "In our tests on over 100 crystals, our DFT code's and VASP's mean charges of an element differed by 0.01 e in the median, and by about 0.3 e at most, in perchlorates, where our DFT code's match a calculation with all the electrons."}, "notes": ["Sites are numbered by element in the order of the structure's list, and are given only where an element's atoms differ by 0.05 e or more.", "A Bader charge is not an oxidation state: in a salt it's usually smaller, and in an alloy it also counts how the atoms share the space.", "Our own script averages the atoms' charges, and gives any maximum of the density on a bond between two like atoms of a non-metal or metalloid to those atoms.", "Electrons between the atoms, as in an electride, count as an atom's unless the density has a maximum there."], "structure": {"cell": {"a": 11.064, "b": 4.396, "c": 11.387, "beta": 113.6}, "sites": [["Sr", "4i", 0.0971, 0, 0.3935], ["Sr", "4i", 0.3012, 0, 0.865], ["Pd", "4i", 0.0372, 0, 0.903], ["Pd", "4i", 0.3944, 0, 0.3837], ["As", "4i", 0.4305, 0, 0.1784]], "relaxed_in": "r²SCAN+rVV10", "starting_structure": "a calculated one from the Alexandria database"}, "values": {"mean_charges_e": {"Sr": 1.37, "Pd": -0.93, "As": -0.87}, "charges_of_unlike_sites_e": {"Sr1": 1.33, "Sr2": 1.41, "Pd1": -0.72, "Pd2": -1.15}, "mean_basin_volumes_Å3": {"Sr": 20.3, "Pd": 29.6, "As": 27.1}}, "ground_state": {"method": "r²SCAN+rVV10", "program": "our DFT code", "energy_above_hull_meV_per_atom": 146, "magnetic_order": "none"}, "run_times": {"this_property": ["Our DFT code, r²SCAN+rVV10 single point with Bader charges (10 atoms, 400 k-points): 20 s on 16 vCPUs (Intel Xeon)."]}}